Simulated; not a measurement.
{"material": "amorphous Si₅₇C₂₈N₁₅ at 2.334 g/cm³", "family": "covalent amorphous films", "design": {"base": "Si", "second": "C", "second_percent": 28, "third": "N", "third_percent": 15, "fourth": null, "fourth_percent": 0, "packing": 89}, "nominal_atomic_percent": {"C": 28.0, "N": 15.0, "Si": 57.0}, "method": "One cell of this glass, which learned potentials quenched from the melt and DFT then relaxed. One cell's values scatter about the glass's. Springs hindered gas molecules from forming while it was hot, and where there is Si they also hinder any O from bonding to C or H. The density is an input. So fast a quench leaves far more dangling bonds than a real film has, and the composition may really crystallise or unmix. VASP then calculated the cells in r²SCAN+rVV10 at one k-point, without spin. A cell counts as relaxed if no force is over 0.15 eV/Å. A learned potential proposes how the ions follow a strain or a field, and directions in which it slides are pinned. That can leave one cell's modulus a fifth too high. The moduli are Voigt's averages, an upper bound. Neighbours are counted within 0.4 Å of the sum of their covalent radii but not across four-membered rings, and their means are over the atoms other than hydrogen. The mean bond length averages each kind of bond's median, and leaves out bonds to hydrogen. The formation energy is from the elements' crystals and molecules, whose runs had their own cutoff and k-meshes, with no correction. The electrons' responses are plain r²SCAN's. The spectrum is of independent electrons on a finer mesh, with the empty bands raised by HSE06's shift. The index is at 633 nm, from ε∞ in a finite field, with that spectrum's dispersion. A defect's absorption can pull a cell's index below √ε∞.", "check_against_measurements": {"summary": "Against measurements on deposited films, at their measured densities, this method's mean error, and its root-mean-square error in a change, were: Young's modulus 15% high and 31% (9 cases, and 4 with no value); index 31% high and 76% (10 cases, and 7 with no value); dielectric constant κ 4% low and 23% (13 cases, and 1 with no value). Over amorphous materials of all sorts, they were 1% high and 2% for 50 bond lengths, and 1% high and 13% for 53 coordination numbers. The index did no better than predicting no change. No formation energy or thermal conductivity was compared.", "properties": {"Young's modulus": {"bar": "missed, with an error in a change of 31%, against a bar of 22% and 143% for predicting no change", "least_change_taken_as_resolved": "37%"}, "dielectric constant κ": {"bar": "missed, with an error in a change of 23%, against a bar of 15% and 40% for predicting no change", "least_change_taken_as_resolved": "27%"}, "mean bond length": {"bar": "missed, with an error in a change of 2.7% among films, against a bar of 2% and 22% for predicting no change", "least_change_taken_as_resolved": "4%"}, "mean coordination number": {"bar": "missed, with an error in a change of 13% (15% among films), against a bar of 10% and 69% for predicting no change", "least_change_taken_as_resolved": "17%"}}, "failed": {"refractive index": "an error in a change of 76%, against a bar of 3.5% and 18% for predicting no change"}}, "atoms_in_the_cell": {"C": 29, "N": 16, "Si": 59}, "density_g_per_cm3": 2.334, "youngs_modulus_gpa": 139.509, "mean_coordination": 3.75, "mean_bond_length_angstrom": 1.972, "formation_energy_ev_per_atom": 0.0, "pressure_gpa": -5.879, "bulk_modulus_gpa": 67.029, "shear_modulus_gpa": 60.493, "failures": [], "structure_from_the_learned_potential": {"cubic_cell_side_angstrom": 11.662, "positions_angstrom": {"C": [[1.493, 2.571, 1.72], [6.541, 1.542, 2.663], [2.368, 4.614, 8.835], [4.526, 8.559, 11.211], [3.941, 2.811, 10.589], [6.408, 10.378, 7.887], [11.442, 0.362, 8.961], [4.711, 3.705, 1.632], [4.807, 4.934, 4.504], [8.407, 8.209, 9.548], [5.708, 1.772, 8.334], [4.31, 5.775, 10.898], [2.086, 5.05, 0.367], [9.629, 9.951, 7.746], [6.337, 1.95, 11.34], [4.569, 0.334, 5.91], [0.131, 0.366, 11.618], [5.485, 8.084, 9.924], [9.236, 2.329, 10.388], [9.673, 1.575, 1.989], [9.808, 3.996, 3.399], [3.228, 2.049, 3.87], [6.766, 4.4, 9.551], [3.566, 0.823, 1.154], [7.895, 4.105, 0.908], [0.048, 1.873, 4.462], [0.742, 2.929, 10.273], [2.775, 1.09, 8.368], [4.904, 11.374, 10.336]], "N": [[10.461, 7.115, 8.382], [1.985, 4.174, 4.355], [0.538, 2.767, 7.423], [8.612, 1.634, 4.826], [2.149, 10.315, 10.161], [10.868, 4.373, 0.57], [7.809, 6.121, 7.599], [5.06, 5.474, 7.974], [4.104, 6.578, 1.993], [0.412, 11.588, 6.499], [11.283, 9.205, 10.207], [1.844, 7.46, 10.299], [9.275, 5.388, 10.156], [3.787, 3.247, 6.574], [6.703, 6.982, 0.531], [7.102, 9.739, 0.048]], "Si": [[6.301, 0.208, 9.049], [4.99, 9.155, 8.429], [4.906, 7.007, 0.496], [8.376, 10.895, 0.379], [8.309, 3.988, 10.605], [11.232, 2.993, 6.005], [3.421, 2.405, 2.079], [2.664, 8.854, 11.016], [1.442, 2.714, 3.576], [8.024, 0.712, 2.021], [7.964, 9.319, 7.899], [11.023, 1.64, 10.294], [10.823, 5.513, 10.88], [6.411, 2.879, 1.258], [5.689, 2.884, 9.778], [3.42, 11.047, 9.237], [3.611, 6.286, 5.446], [9.233, 1.775, 6.515], [6.523, 4.311, 5.224], [0.842, 3.703, 0.376], [6.678, 4.787, 7.663], [8.884, 6.549, 8.911], [1.56, 0.703, 1.22], [7.134, 8.216, 10.864], [5.057, 5.257, 2.67], [3.46, 0.323, 4.446], [9.964, 2.15, 3.743], [10.813, 5.079, 4.706], [4.27, 1.652, 7.231], [0.9, 0.134, 4.834], [7.899, 1.089, 10.628], [0.574, 10.65, 2.672], [2.311, 6.369, 1.835], [0.257, 7.788, 11.059], [2.497, 2.7, 9.533], [2.519, 5.854, 10.357], [11.535, 6.179, 7.45], [8.475, 5.302, 3.942], [4.585, 1.224, 11.324], [0.439, 10.783, 10.213], [6.979, 2.099, 4.389], [1.011, 1.047, 7.743], [9.613, 3.582, 1.562], [1.555, 5.836, 4.07], [3.832, 4.242, 0.097], [5.398, 10.175, 0.086], [10.553, 11.628, 1.269], [1.386, 8.599, 1.358], [10.132, 8.776, 9.002], [3.559, 3.55, 4.883], [7.357, 7.452, 6.525], [4.726, 11.487, 2.222], [3.553, 4.819, 7.397], [10.476, 11.466, 7.432], [5.489, 5.972, 9.59], [0.557, 4.084, 8.699], [5.045, 8.111, 6.239], [5.497, 10.526, 6.251], [7.218, 5.719, 1.714]]}}, "structure_relaxed_by_dft": {"cubic_cell_side_angstrom": 11.662, "positions_angstrom": {"C": [[1.492, 2.583, 1.715], [6.465, 1.479, 2.657], [2.379, 4.618, 8.818], [4.512, 8.578, 11.213], [3.953, 2.823, 10.582], [6.425, 10.353, 7.909], [11.453, 0.376, 8.955], [4.703, 3.727, 1.638], [4.792, 4.949, 4.498], [8.382, 8.197, 9.501], [5.77, 1.768, 8.339], [4.316, 5.778, 10.887], [2.074, 5.082, 0.363], [9.605, 9.958, 7.746], [6.338, 1.965, 11.354], [4.602, 0.329, 5.908], [0.141, 0.387, 11.613], [5.461, 8.109, 9.937], [9.235, 2.329, 10.395], [9.625, 1.567, 1.964], [9.76, 3.977, 3.424], [3.225, 2.06, 3.875], [6.781, 4.413, 9.553], [3.578, 0.837, 1.168], [7.876, 4.117, 0.915], [0.022, 1.837, 4.45], [0.729, 2.98, 10.263], [2.808, 1.096, 8.37], [4.917, 11.39, 10.346]], "N": [[10.488, 7.106, 8.411], [1.971, 4.158, 4.364], [0.572, 2.747, 7.383], [8.554, 1.606, 4.848], [2.141, 10.32, 10.157], [10.855, 4.393, 0.631], [7.885, 6.062, 7.58], [5.087, 5.468, 7.973], [4.099, 6.6, 1.98], [0.431, 11.58, 6.5], [11.263, 9.206, 10.209], [1.84, 7.45, 10.266], [9.262, 5.416, 10.22], [3.81, 3.246, 6.58], [6.703, 6.981, 0.502], [7.104, 9.723, 0.036]], "Si": [[6.328, 0.176, 9.079], [4.956, 9.164, 8.415], [4.897, 7.02, 0.481], [8.367, 10.846, 0.409], [8.301, 3.977, 10.628], [11.25, 3.007, 5.973], [3.414, 2.431, 2.082], [2.652, 8.858, 10.999], [1.42, 2.704, 3.578], [7.971, 0.706, 1.978], [7.948, 9.245, 7.818], [11.032, 1.658, 10.289], [10.704, 5.608, 11.074], [6.387, 2.898, 1.263], [5.705, 2.897, 9.788], [3.434, 11.051, 9.245], [3.62, 6.299, 5.445], [9.274, 1.724, 6.481], [6.499, 4.334, 5.215], [0.842, 3.724, 0.38], [6.71, 4.786, 7.655], [8.893, 6.538, 8.91], [1.581, 0.721, 1.212], [7.125, 8.216, 10.826], [5.055, 5.28, 2.671], [3.467, 0.329, 4.452], [9.93, 2.13, 3.737], [10.798, 5.092, 4.722], [4.304, 1.658, 7.237], [0.886, 0.107, 4.825], [7.91, 1.083, 10.687], [0.57, 10.664, 2.651], [2.309, 6.383, 1.84], [0.282, 7.813, 11.044], [2.509, 2.731, 9.522], [2.533, 5.85, 10.337], [11.527, 6.155, 7.432], [8.451, 5.327, 3.982], [4.586, 1.235, 11.328], [0.434, 10.795, 10.215], [6.891, 2.032, 4.429], [1.043, 1.04, 7.74], [9.57, 3.569, 1.588], [1.539, 5.816, 4.087], [3.834, 4.257, 0.096], [5.401, 10.199, 0.1], [10.537, 11.629, 1.26], [1.357, 8.597, 1.343], [10.114, 8.78, 8.993], [3.55, 3.557, 4.89], [7.488, 7.34, 6.346], [4.805, 11.561, 2.248], [3.571, 4.832, 7.382], [10.511, 11.431, 7.442], [5.502, 5.978, 9.587], [0.569, 4.068, 8.621], [5.132, 8.044, 6.289], [5.483, 10.481, 6.291], [7.231, 5.752, 1.713]]}}, "run_times": ["melt and quenches on learned NEPs in LAMMPS, and an anneal on PET-MAD-S 1.6, 6 runs (96 to 104 atoms): 2,475 to 3,614 s each on 4 vCPUs (AMD EPYC, Intel Xeon).", "r²SCAN+rVV10 relaxation in VASP, 6 runs (96 to 104 atoms): 271 to 643 s each on 16 vCPUs (AMD EPYC, Intel Xeon).", "r²SCAN response to a field in VASP, 4 runs (96 to 104 atoms): 1,074 to 3,104 s each on 16 vCPUs (AMD EPYC, Intel Xeon).", "r²SCAN response to a field in VASP (again, by damped steps, as the Born charges had missed their sum rule), 3 runs (96 to 104 atoms): 3,156 to 12,966 s each on 16 vCPUs (AMD EPYC).", "r²SCAN+rVV10 force constants in VASP, 4 runs (96 to 104 atoms): 493 to 786 s each on 16 vCPUs (AMD EPYC).", "r²SCAN+rVV10 elastic constants in VASP, 6 runs (96 to 104 atoms): 583 to 1,402 s each on 16 vCPUs (AMD EPYC, Intel Xeon).", "HSE06 levels in VASP, 4 runs (96 to 104 atoms): 102 to 154 s each on 16 vCPUs (AMD EPYC, Intel Xeon).", "r²SCAN optical spectrum in VASP, 4 runs (96 to 104 atoms): 344 to 863 s each on 16 vCPUs (AMD EPYC, Intel Xeon)."]}